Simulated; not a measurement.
{"formula": "Hf6Co5", "space_group": "Immm", "property": "orbital make-up of the electronic states", "method": {"name": "r²SCAN, with Löwdin's projections of the states", "program": "our DFT code", "known_error": "In our tests on 61 crystals, our DFT code and VASP agreed within 0.05 eV on a centre and 1 point on a share nine times in ten, but another choice of orbitals often changes a share by 10 to 60% of itself, and typically moves a centre by 0.1 eV, or by 0.3 for an early metal's d and 0.7 for a metal's p."}, "notes": ["Our DFT code projects the states on free atoms' orbitals, made orthogonal by Löwdin's method, and our own script averages over energy, so counts and shares are approximate.", "A shell's centre is the mean energy of the middle 80% of its filled states, over all its element's atoms, and its marks are the means around their 10% and 90% points. Its count includes its share of the bonds, so a formally empty shell has one too.", "Energies are from the Fermi level, and states are counted down to −12 eV, or −17 for Hf 5d. A shell may have gaps between its marks, so its centre is a mean and needn't be a level. Weight in a distant band can pull a mark far out, and the centre too.", "Densities of states are of both spins, and are converged to about 5%, except beside narrow peaks and in dips. Those at the Fermi level are averaged over about 0.1 eV, so beside a steep edge they take in its tail.", "The rest of the states lies in shells that aren't named, such as most elements' outer s, or in no orbital, as between the atoms. Most metals' empty p shells aren't projected on, so their neighbours' counts and shares take in part of that weight.", "These states are calculated without spin–orbit coupling, which would split Hf 5d.", "The remaining notes are on the crystal's structure and ground state.", "r²SCAN puts the magnetic metals Cr, Fe and Co too low in energy beside many of their compounds, so one that has been made can seem unstable, most of all where that element is among its competing phases.", "r²SCAN can give a metal moments that are too large, or that the real one lacks, and can choose the wrong order."], "values": {"filled_shells": {"Hf 5d": {"electrons_per_atom": 3.1, "centre_eV": -2.46, "lower_mark_eV": -4.4, "upper_mark_eV": -0.6}, "Co 3d": {"electrons_per_atom": 7.8, "centre_eV": -2.42, "lower_mark_eV": -3.8, "upper_mark_eV": -1.3}}, "states_at_the_fermi_level_per_eV_per_atom": 0.5, "mean_states_per_eV_per_atom_in_ranges_from_the_fermi_level": {"−1.5 to 0 eV": 0.77, "−0.3 to 0 eV": 0.45, "0 to 0.3 eV": 0.54, "0 to 1.5 eV": 0.89}, "shares_at_the_fermi_level_percent": {"Hf 5d": 60, "Co 3d": 21, "the rest": 19}, "states_at_the_fermi_level_per_eV_per_atom_of_its_element": {"Hf 5d": 0.56, "Co 3d": 0.23}}, "structure": {"cell": {"a": 4.431, "b": 6.283, "c": 13.275}, "sites": [["Hf", "4g", 0, 0.2562, 0], ["Hf", "8l", 0, 0.2459, 0.3366], ["Co", "2b", 0, 0.5, 0.5], ["Co", "4i", 0, 0, 0.1671], ["Co", "4j", 0.5, 0, 0.3276]], "relaxed_in": "r²SCAN", "starting_structure": "a calculated one from the Alexandria database"}, "ground_state": {"method": "r²SCAN", "program": "our DFT code", "energy_above_hull_meV_per_atom": 98, "magnetic_order": "ferromagnetic"}, "notes_on_the_results": {"notes": ["Within 1.5 eV of the Fermi level the density of states, per eV and atom and averaged over about 0.1 eV, is highest (1.59) at the lower end of that range. Within 1.5 eV of the Fermi level it is lowest (0.44) at −0.15 eV."]}, "run_times": {"this_property": ["Our DFT code, r²SCAN single point with density of states (11 atoms, 9×9×9 k-mesh, 16×16×16 k-mesh for the density of states, spin-polarised): 5.7 min on 16 vCPUs (Intel Xeon)."]}}